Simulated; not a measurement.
{"formula": "HfTiIn2", "space_group": "P4/mmm", "property": "Bader charges", "method": {"name": "r²SCAN, with Bader's analysis of the density", "program": "our DFT code", "known_error": "In our tests on over 100 crystals, our DFT code's and VASP's mean charges of an element differed by 0.01 e in the median, and by about 0.3 e at most, in perchlorates, where our DFT code's match a calculation with all the electrons."}, "notes": ["A Bader charge is not an oxidation state: in a salt it's usually smaller, and in an alloy it also counts how the atoms share the space.", "Our own script averages the atoms' charges, and gives any maximum of the density on a bond between two like atoms of a non-metal or metalloid to those atoms.", "Electrons between the atoms, as in an electride, count as an atom's unless the density has a maximum there.", "The values leave out spin–orbit coupling.", "The remaining notes are on the crystal's structure and ground state.", "r²SCAN can give a metal moments that are too large, or that the real one lacks, and can choose the wrong order."], "caution": "The crystal's structure or ground state is in some doubt; see the notes after the results.", "values": {"mean_charges_e": {"Hf": 0.76, "Ti": 0.89, "In": -0.83}, "mean_basin_volumes_Å3": {"Hf": 18.3, "Ti": 14.2, "In": 24.4}}, "structure": {"cell": {"a": 3.052, "c": 8.741}, "sites": [["Hf", "1a", 0, 0, 0], ["Ti", "1b", 0, 0, 0.5], ["In", "2h", 0.5, 0.5, 0.2583]], "relaxed_in": "r²SCAN", "starting_structure": "a calculated one from the Alexandria database"}, "ground_state": {"method": "r²SCAN", "program": "our DFT code", "energy_above_hull_meV_per_atom": 7, "magnetic_order": "antiferromagnetic"}, "notes_on_the_results": {"notes": ["The remaining notes are on the crystal's structure and ground state.", "In its magnetic order, a distortion strains the crystal by up to 0.3%, which is averaged out in the structure that is given."]}, "run_times": {"this_property": ["Our DFT code, r²SCAN single point with Bader charges (8 atoms, 1,280 k-points, spin-polarised): 1.7 min on 16 vCPUs (AMD EPYC)."]}}